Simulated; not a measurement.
{"formula": "CoNiZnAl", "space_group": "F-43m", "property": "magnetic ground state among collinear orders", "method": {"name": "r²SCAN", "program": "dft", "known_error": "On metals of V to Ni other than oxides and halides in our tests, it told rightly whether a magnet has a net moment or is an antiferromagnet in 82 of 96, made strong magnets' net moments 14% too large on average, and gave moments to 13 of 22 that have no magnetic order. Its competing phases and elements may have used any of our builds. Put on one zero, their energies agreed within 0.13 meV per atom in nine of ten, but about one magnetic run in fifty ended in another state."}, "notes": ["The moments are spins alone, and a site's is that within a sphere whose radius is about 0.4 of its atom's shortest bond.", "r²SCAN puts the magnetic metals Cr, Fe and Co too low in energy beside many of their compounds, so one that has been made can seem unstable, most of all where that element is among its competing phases.", "Plain r²SCAN's moments in the antiferromagnetic metals that we tested were about right where the measured ones are large, but 1 to 2 μB too high where those are about 2 μB or less. Plain r²SCAN also gives moments, small or large, to many metals that have no magnetic order."], "caution": "Some of these results are doubtful; see the notes after them.", "values": {"magnetic_order": "antiferromagnetic", "kind_of_order_is_decided_in_this_method": true, "net_moment_μB_per_formula_unit": 0.0, "site_moments_μB": {"Co": [1.21, -1.21]}, "list_of_orders": [{"order": "the ground state's order (spins opposed in 2/3 of the Co–Co pairs at 4.04 Å and none at 5.71 Å)", "energy_meV_per_magnetic_atom": -86}, {"order": "spins opposed in 2/3 of the Co–Co pairs at 4.04 Å and 1/3 at 5.71 Å", "energy_meV_per_magnetic_atom": -59}, {"order": "parallel spins", "energy_meV_per_magnetic_atom": 0}, {"order": "spins opposed in half of the Co–Co pairs at 4.04 Å and all at 5.71 Å (0.9 μB on Co)", "energy_meV_per_magnetic_atom": 71}]}, "structure": {"cell": {"a": 5.714}, "sites": [["Co", "4a", 0, 0, 0], ["Ni", "4b", 0.5, 0.5, 0.5], ["Zn", "4c", 0.25, 0.25, 0.25], ["Al", "4d", 0.75, 0.75, 0.75]], "relaxed_in": "r²SCAN", "starting_structure": "a calculated one from the Open Quantum Materials Database"}, "ground_state": {"method": "r²SCAN", "program": "dft", "energy_above_hull_meV_per_atom": 29}, "notes_on_the_results": {"notes": ["By their coarse meshes of k-points, the list's energies can be several meV off.", "Spins are opposed in 2/3 of the Co–Co pairs at 4.04 Å and in none at 5.71 Å. The spins form alternating (100) layers, 2.9 Å apart.", "This is the lowest state found from five collinear starts. The list's distances and energies, per Co, are from rougher runs with fewer k-points, on the structure relaxed from parallel spins. With the full k-points, and relaxed only where that promised a gain, this state lies 87 meV per Co below parallel spins. Relaxing this order promised next to no gain, so its structure is the one to which the parallel start relaxed. The list leaves out the state without moments, which lies at +94."]}}